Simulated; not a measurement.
{"formula": "Na2Bi2PaSe6", "space_group": "C2/m", "property": "electric field gradients and quadrupole couplings", "method": {"name": "r²SCAN+rVV10", "program": "dft", "known_error": "In our tests on 74 crystals, none a known magnet or with a U, 83 quadrupole couplings lay typically 10% from the measured ones, but small ones can be far off, and in four salts with nearly degenerate d orbitals Fe's Mössbauer splittings were mostly 1.6 to 3 times too large."}, "notes": ["The gradients are for atoms at rest. Vzz is the tensor's principal value of largest size. A coupling is the size of eQVzz/h, for the isotope's tabulated quadrupole moment Q (Stone, IAEA, INDC(NDS)-0833, 2021, and for Bi arXiv:2503.19488). A site's number counts its element's sites in the structure's order. The gradients are calculated with harder PAW data than usual, which can change the gradients at elements other than Bi by about a tenth.", "Spin–orbit coupling is left out, which can move the gradients at and beside Bi and Pa. In our tests it moved some heavy elements' by next to nothing, and Bi's in Bi₂Se₃ by over half.", "The gradients are those of the magnetic state, whose order, uneven filling of the orbitals or slight distortion can give a site a gradient or an asymmetry that the structure's symmetry forbids. Where it makes a site's atoms differ, the largest is given. An NQR line leaves out the hyperfine field of that order, which would split it.", "The remaining notes are on the crystal's structure and ground state.", "Few compounds of Pa have been made, so a missing competing phase is likelier than usual.", "A partly filled 5f shell has several states in r²SCAN, and a calculation can end in one that is up to 0.1 eV per atom above the lowest, with another gap and another ranking of the magnetic orders.", "r²SCAN puts the filled 5f levels of protactinium too high and the empty ones too low, so the real gap may be much wider than r²SCAN's.", "The ground state's two gaps alone don't show whether spin–orbit coupling has inverted the bands.", "With spin–orbit coupling a gap in r²SCAN+rVV10 is usually too narrow, unless the bands are inverted, so it needn't be nearer the real one than the gap without.", "r²SCAN+rVV10 can choose the wrong magnetic order, or give one to a crystal that really has none."], "caution": "Some of these results are doubtful; see the notes after them.", "values": {"sites": {"Na": {"Vzz_1e21_V_per_m2": 0.195, "asymmetry": 0.03, "isotope": "23Na", "quadrupole_coupling_size_MHz": 0.49, "highest_NQR_line_MHz": 0.245}, "Bi": {"Vzz_1e21_V_per_m2": 8.0, "asymmetry": 0.6, "Vzz_axis": "towards a neighbouring Se", "isotope": "209Bi", "quadrupole_coupling_size_MHz": 81.7, "highest_NQR_line_MHz": 13.2}, "Pa": {"Vzz_1e21_V_per_m2": null}, "Se1": {"Vzz_1e21_V_per_m2": -15.0, "asymmetry": 0.05}, "Se2": {"Vzz_1e21_V_per_m2": -14.5, "asymmetry": 0.09}}}, "structure": {"cell": {"a": 7.274, "b": 12.524, "c": 7.332, "beta": 109.99}, "sites": [["Na", "4g", 0, 0.1708, 0], ["Bi", "4h", 0, 0.3319, 0.5], ["Pa", "2c", 0, 0, 0.5], ["Se", "4i", 0.2402, 0, 0.2623], ["Se", "8j", 0.2447, 0.1647, 0.7377]], "relaxed_in": "r²SCAN+rVV10", "starting_structure": "a calculated one from the Alexandria database"}, "ground_state": {"method": "r²SCAN+rVV10", "program": "dft", "energy_above_hull_meV_per_atom": 16, "magnetic_order": "ferromagnetic", "kind_of_order_is_decided_in_this_method": false}, "notes_on_the_results": {"notes": ["In 10²¹ V/m², Vzz comes out as −8.27 (asymmetry 0.90) at Pa. That isn't given as a value, since the f shell may be partly filled, and this calculation can't be relied on for which of its orbitals are filled.", "By Löwdin's projections, Bi's p orbital along the axis of Vzz holds 0.73 electrons, and the two across it 0.75 each on average. These counts move charge from anions to cations, so they compare only between sites with like neighbours, and to about 0.03 electron. In our tests an imbalance of under 0.2 electron followed the gradient poorly.", "Where the asymmetry is near 1, Vzz's sign and axis say little.", "The remaining notes are on the crystal's structure and ground state.", "The ground state's moments on protactinium are the spins alone, without the orbital moments that spin–orbit coupling brings. The real moments on protactinium, and their order, may be quite different, or they may vanish.", "The magnetic order is undecided, since the lowest states are too close to rank with confidence. The spins lie 7.2 Å or more apart and hardly couple, so they would be paramagnetic at all but the lowest temperatures."]}, "run_times": {"this_property": ["r²SCAN+rVV10 single point with electric field gradients (11 atoms, 120 k-points, spin-polarised, 800 eV cutoff): 2.6 min on 16 vCPUs (Intel Xeon).", "r²SCAN+rVV10 single point (11 atoms, 120 k-points, spin-polarised): 59 s on 16 vCPUs (Intel Xeon).", "Together these used 58 vCPU-minutes."]}}